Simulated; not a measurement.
{"formula": "CuInNpSe3", "space_group": "Cmcm", "property": "orbital make-up of the electronic states", "method": {"name": "r²SCAN+rVV10, with Löwdin's projections of the states", "program": "our DFT code", "known_error": "In our tests on 61 crystals, our DFT code and VASP agreed within 0.05 eV on a centre and 1 point on a share nine times in ten, but another choice of orbitals often changes a share by 10 to 60% of itself, and typically moves a centre by 0.1 eV, or by 0.3 for an early metal's d and 0.7 for a metal's p."}, "notes": ["Our DFT code projects the states on free atoms' orbitals, made orthogonal by Löwdin's method, and our own script averages over energy, so counts and shares are approximate.", "A shell's centre is the mean energy of the middle 80% of its filled states, over all its element's atoms, and its marks are the means around their 10% and 90% points. Its count includes its share of the bonds, so a formally empty shell has one too.", "Energies are from the valence-band top, and states are counted down to −12 eV, or −17 for In 5s, In 5p, Np 6d and Se 4p. A shell may have gaps between its marks, so its centre is a mean and needn't be a level. Weight in a distant band can pull a mark far out, and the centre too.", "In reality the 5f states of Np are much changed by spin–orbit coupling and by correlation, which are left out, so their figures are only a rough guide.", "The shares of the highest filled and the lowest empty state are means over any states that are degenerate with them. Those within 0.3 eV can differ, since a flatter band nearby can outweigh that state.", "The rest of the states lies in shells that aren't named, such as most elements' outer s, or in no orbital, as between the atoms. Most metals' empty p shells aren't projected on, so their neighbours' counts and shares take in part of that weight.", "The d shell of Np is wide enough to take in part of the neighbours' states, so its weight in the filled states can be too high.", "These states are calculated without spin–orbit coupling, which would split In 5p and Se 4p.", "The remaining notes are on the crystal's structure and ground state.", "A partly filled 5f shell has several states in r²SCAN, and a calculation can end in one that is up to 0.1 eV per atom above the lowest, with another gap and another ranking of the magnetic orders.", "The ground state's moments on neptunium are the spins alone, without the orbital moments that spin–orbit coupling brings. The real moments on neptunium, and their order, may be quite different, or they may vanish.", "r²SCAN puts the filled 5f levels of neptunium too high and the empty ones too low, so the real gap may be much wider than r²SCAN's.", "r²SCAN+rVV10 can choose the wrong magnetic order, or give one to a crystal that really has none."], "caution": "The crystal's structure or ground state is in some doubt; see the notes after the results.", "values": {"filled_shells": {"Cu 3d": {"electrons_per_atom": 9.7, "centre_eV": -2.4, "lower_mark_eV": -3.7, "upper_mark_eV": -1.1}, "In 5s": {"electrons_per_atom": 1.9, "centre_eV": -3.12, "lower_mark_eV": -5.6, "upper_mark_eV": -0.6}, "In 5p": {"electrons_per_atom": 1.0, "centre_eV": null, "lower_mark_eV": null, "upper_mark_eV": -1.5}, "Np 6d": {"electrons_per_atom": 2.4, "centre_eV": null, "lower_mark_eV": null, "upper_mark_eV": -1.3}, "Np 5f": {"electrons_per_atom": 4.0, "centre_eV": -1.21, "lower_mark_eV": -2.4, "upper_mark_eV": -0.7}, "Se 4p": {"electrons_per_atom": 4.5, "centre_eV": -2.96, "lower_mark_eV": -4.9, "upper_mark_eV": -1.0}}, "shares_within_0.3_eV_of_the_valence_band_top_percent": {"Se 4p": 34, "Np 5f": 26, "In 5s": 22, "Cu 3d": 11, "Np 6d": 3, "In 5p": 1, "the rest": 4}, "shares_within_0.3_eV_of_the_conduction_band_bottom_percent": {"Np 5f": 81, "Se 4p": 10, "Np 6d": 3, "Cu 3d": 2, "In 5p": 1, "In 5s": 1, "the rest": 3}, "shares_of_the_highest_filled_state_percent": {"Np 5f": 44, "Se 4p": 26, "In 5s": 21, "Cu 3d": 6, "In 5p": 1, "the rest": 2}, "shares_of_the_lowest_empty_state_percent": {"Np 5f": 91, "Se 4p": 4, "In 5p": 1, "the rest": 4}}, "structure": {"cell": {"a": 4.051, "b": 14.107, "c": 10.592}, "sites": [["Cu", "4c", 0, 0.4656, 0.25], ["In", "4c", 0, 0.7498, 0.25], ["Np", "4a", 0, 0, 0], ["Se", "4c", 0, 0.068, 0.25], ["Se", "8f", 0, 0.3674, 0.0626]], "relaxed_in": "r²SCAN+rVV10", "starting_structure": "a calculated one from the Alexandria database"}, "ground_state": {"method": "r²SCAN+rVV10", "program": "our DFT code", "energy_above_hull_meV_per_atom": 84, "magnetic_order": "antiferromagnetic"}, "notes_on_the_results": {"notes": ["Part of In 5p lies far down, among the s bands, which pull its lower mark down to −13.0 eV, and can pull its centre too, which comes out at −4.70 eV, so neither is given as a value.", "Part of Np 6d lies far down, among the s bands, which pull its lower mark down to −13.0 eV, and can pull its centre too, which comes out at −4.33 eV, so neither is given as a value.", "The remaining notes are on the crystal's structure and ground state.", "The ground state's band edges weren't searched for again with spin–orbit coupling, so its gap with that may be too wide."]}, "run_times": {"this_property": ["Our DFT code, r²SCAN+rVV10 single point with density of states (24 atoms, 48 k-points, 336-point k-mesh for the density of states, spin-polarised): 11 min on 16 vCPUs (Intel Xeon)."]}}